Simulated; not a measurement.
{"series": "Rh in elemental metals, between the sites", "what_changes": "the host", "about": "These values are gathered from the members' own records, and the series may have further members that aren't given here. A pair of members is compared in the methods that have both. The methods disagree on it if two put it in opposite orders, each by more than any stated margin, and it's otherwise too close to tell if one is within that margin. Signs are counted likewise. A percentage is null where the mean size is within the margin. Agreement between methods doesn't show that they're right.", "quantities": [{"quantity": "the solution energy from the guest's element, in eV", "methods_and_checks": [{"for": ["Ti", "Nb", "Hf", "Ta", "β-Ta", "β-W"], "about": "Calculated in the DFT code at 0 K, at r²SCAN's structures, which began from a learned potential's search. The other methods are single points. These solution energies haven't been checked against measurements."}, {"for": ["V"], "about": "The other methods are single points. These solution energies haven't been checked against measurements."}], "members": [{"member": "Ti", "r²SCAN": 0.42, "PBEsol": 0.54, "RPBE": 0.66, "optB86b-vdW": 0.55}, {"member": "V"}, {"member": "Nb", "r²SCAN": 1.85, "PBEsol": 2.32, "RPBE": 2.0, "optB86b-vdW": 2.22}, {"member": "Hf", "r²SCAN": 1.11, "PBEsol": 1.22, "RPBE": 1.1, "optB86b-vdW": 1.19}, {"member": "Ta", "r²SCAN": 2.6, "PBEsol": 3.08, "RPBE": 2.66, "optB86b-vdW": 2.96}, {"member": "β-Ta", "r²SCAN": 1.7, "PBEsol": 1.78, "RPBE": 1.68, "optB86b-vdW": 1.71}, {"member": "β-W", "r²SCAN": 6.78, "PBEsol": 6.6, "RPBE": 6.33, "optB86b-vdW": 6.42}]}, {"quantity": "the migration barrier as an interstitial, along the easiest direction, in eV", "methods_and_checks": [{"for": ["Ti", "Nb", "Hf", "Ta", "β-Ta", "β-W"], "about": "Calculated in the DFT code at 0 K, at r²SCAN's structures, which began from a learned potential's search. The other methods are single points. Fast diffusers' activation energies in Ti and Zr were on average 24% off the measured ones. That misses our mark for the values."}, {"for": ["V"], "about": "The other methods are single points. Fast diffusers' activation energies in Ti and Zr were on average 24% off the measured ones. That misses our mark for the values."}], "members": [{"member": "Ti", "r²SCAN": 0.35, "PBEsol": 0.33, "RPBE": 0.23, "optB86b-vdW": 0.3}, {"member": "V"}, {"member": "Nb", "r²SCAN": 0.1, "PBEsol": 0.12, "RPBE": 0.11, "optB86b-vdW": 0.11}, {"member": "Hf", "r²SCAN": 0.11, "PBEsol": 0.14, "RPBE": 0.17, "optB86b-vdW": 0.16}, {"member": "Ta", "r²SCAN": 0.05, "PBEsol": 0.07, "RPBE": 0.06, "optB86b-vdW": 0.07}, {"member": "β-Ta", "r²SCAN": 1.34, "PBEsol": 1.29, "RPBE": 1.21, "optB86b-vdW": 1.26}, {"member": "β-W", "r²SCAN": 0.44, "PBEsol": 0.42, "RPBE": 0.44, "optB86b-vdW": 0.42}]}]}